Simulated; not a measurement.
{"formula": "Cr2(PO4)Br", "space_group": "P2_1/c", "property": "relaxed structure and formation energy", "method": {"name": "r²SCAN+U (U = 1 eV on Cr)", "program": "dft", "known_error": "On oxides and halides with a U in our tests, it missed measured formation enthalpies by 0.03 eV per atom and volumes by 1% on average. Its competing phases and elements may have used one too. Put on one zero, their energies agreed within 0.13 meV per atom in nine of ten, but about one magnetic run in fifty ended in another state."}, "notes": ["The hull is built from a list of measured and predicted phases of these elements, in the same method. Most of those were relaxed by a learned potential and then loosely by DFT, which in a few left the potential's cell as it was.", "The energies of the metals with a U, and of O₂, F₂ and Cl₂, each have a shift that is fitted to measured formation enthalpies.", "A label such as Cr1 counts that element's sites, in the structure's order.", "Our list of phases has no other structure of this formula, so none was compared.", "Its gap is called direct or indirect in the zone of the magnetic cell, which is twice as large as the crystal's primitive cell and folds its bands.", "In our tests on oxides, the gap in r²SCAN with a U missed measured ones by 0.5 eV on average, and was about as often too wide as too narrow.", "r²SCAN+U can choose the wrong magnetic order, or give one to a crystal that really has none."], "caution": "Some of these results are doubtful; see the notes after them.", "structure": {"cell": {"a": 6.405, "b": 11.63, "c": 6.228, "beta": 90.7}, "sites": [["Cr", "4e", 0.031, 0.103, 0.1529], ["Cr", "4e", 0.3569, 0.6125, 0.9952], ["P", "4e", 0.1435, 0.1284, 0.634], ["O", "4e", 0.0418, 0.6164, 0.0298], ["O", "4e", 0.0853, 0.0612, 0.8396], ["O", "4e", 0.189, 0.2519, 0.6813], ["O", "4e", 0.3346, 0.0665, 0.5311], ["Br", "4e", 0.3742, 0.6658, 0.5018]], "relaxed_in": "r²SCAN+U (U = 1 eV on Cr)", "before_relaxation": {"source": "a calculated one from the Materials Project", "space_group": "P2_1/c", "cell": {"a": 6.51, "b": 11.862, "c": 6.337, "beta": 90.6}, "sites": [["Cr", "4e", 0.032, 0.1052, 0.1521], ["Cr", "4e", 0.3576, 0.6134, 0.9944], ["P", "4e", 0.1426, 0.1271, 0.6343], ["O", "4e", 0.0408, 0.6168, 0.029], ["O", "4e", 0.0821, 0.0605, 0.8377], ["O", "4e", 0.1903, 0.2489, 0.6821], ["O", "4e", 0.3331, 0.0656, 0.5324], ["Br", "4e", 0.3719, 0.6662, 0.4899]]}}, "values": {"formation_energy_eV_per_atom": -2.061, "energy_above_hull_meV_per_atom": 12, "band_gap_eV": 1.95, "gap_is_direct": true, "least_direct_gap_eV": 1.95, "density_g_per_cm3": 3.99, "volume_Å3_per_atom": 14.5, "magnetic_order": "antiferromagnetic", "kind_of_order_is_decided_in_this_method": true, "net_moment_μB_per_formula_unit": 0.0, "dimensions_of_bonding": 3, "is_polar": false, "nearest_neighbours_Å": {"P–O": 1.49, "Cr–O": 1.97, "Cr–Br": 2.58}, "neighbours": {"Cr1": "4 O (1 at 1.97, 1 at 2.04 and 2 at 2.05 Å) and 1 Br at 2.85 Å [CrO₄Br square pyramid]", "Cr2": "3 O (1 at 2.03, 1 at 2.06 and 1 at 2.10 Å), 3 Br (1 at 2.58, 1 at 3.14 and 1 at 3.22 Å) and 1 Cr at 3.19 Å", "P": "4 O (1 at 1.49, 1 at 1.55 and 2 at 1.56 Å)", "O1, O2 and O4": "1 P at 1.55 to 1.56 Å and 2 Cr at 2.03 to 2.10 Å", "O3": "1 P at 1.49 Å and 1 Cr at 1.97 Å (P–O–Cr 135°)", "Br": "4 Cr at 2.58 to 3.22 Å"}, "shortest_distances_of_other_pairs_Å": {"Cr–Cr": 3.08, "Cr–P": 3.09}, "lowest_mixture_of_other_formulas": [{"formula": "CrPO4", "space_group": "Imma", "share_of_atoms": 0.525, "formation_energy_eV_per_atom": -2.47, "structure_is_from": "the Materials Project"}, {"formula": "Cr2O3", "space_group": "R-3c", "share_of_atoms": 0.25, "formation_energy_eV_per_atom": -2.375, "structure_is_from": "the Materials Project"}, {"formula": "CrBr2", "space_group": "C2/m", "share_of_atoms": 0.188, "formation_energy_eV_per_atom": -0.978, "structure_is_from": "the Materials Project"}, {"formula": "P", "share_of_atoms": 0.037}], "energy_above_that_mixture_meV_per_atom": 12}, "notes_on_the_results": {"notes": ["DFT reaches this structure both by itself and after a learned potential has taken the relaxation's first steps. No distortion of lower symmetry was looked for, except any that an order of spins or orbitals brings, so the crystal may be unstable against one.", "Through its 4 O and 1 Br, Cr1 shares edges with 2 Cr, and corners with 2 Cr (Cr–Br–Cr 102 to 104°) and 4 P. Through its 3 O and 3 Br, Cr2 shares edges with 4 Cr, and corners with 4 Cr (Cr–Br–Cr 102 to 157°) and 3 P. Through its 4 O, P shares corners with 7 Cr.", "The formation energy is relative to Cr's fitted energy, black P (measured enthalpies usually start from red P or else from white P, which lies higher), O₂'s fitted energy and solid Br₂.", "The relaxed crystal is itself among the listed phases, one from the Materials Project, and the Materials Project or the COD lists a sample in its space group.", "Occupations of the d shells' natural orbitals, out of 1 for each spin, with U = 1 eV on Cr: Cr1, majority 0.99 × 2, 0.98, 0.95, 0.22 and minority 0.16, 0.07, 0.05, 0.04, 0.03; Cr2, majority 0.99 × 3, 0.96, 0.23 and minority 0.16, 0.07, 0.05, 0.03 × 2.", "The electrons with a U may settle in several states, and this is the lowest that a search found in this cell."]}, "run_times": {"relaxation_and_ground_state": ["The learned potential PET-OMat, first guess at the structure, which DFT may not use (32 atoms): 16 s on 4 vCPUs (Intel Xeon).", "r²SCAN+U single point, 67 runs (spin-polarised): from 9 s (32 atoms, 18 k-points, light settings) to 1.7 min (64 atoms, 48 k-points) on 16 vCPUs (AMD EPYC), summing to 23 min.", "r²SCAN+U search for the lowest filling of the orbitals, 2 runs (32 atoms, 6 k-points, spin-polarised, light settings): 1.8 to 2.2 min each on 4 vCPUs (AMD EPYC).", "r²SCAN+U search for the lowest filling of the orbitals (64 atoms, 4 k-points, spin-polarised, light settings): 30 s on 16 vCPUs (AMD EPYC).", "r²SCAN+U relaxation, 3 runs (spin-polarised, 6 steps): from 27 s (32 atoms, 18 k-points) to 2.4 min (64 atoms, 12 k-points) on 16 vCPUs (AMD EPYC), summing to 3.4 min.", "r²SCAN+U single point with band energies, 3 runs (64 atoms, 48 k-points, spin-polarised): from 2.3 min (bands at 11 k-points) to 4.8 min (bands at 28 k-points) on 16 vCPUs (AMD EPYC), summing to 12 min.", "Together these used 11 vCPU-hours."]}}